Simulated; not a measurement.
{"formula": "CsLaTeBr2", "space_group": "Cmcm", "property": "Bader charges", "method": {"name": "r²SCAN+rVV10, with Bader's analysis of the density", "program": "our DFT code", "known_error": "In our tests on over 100 crystals, our DFT code's and VASP's mean charges of an element differed by 0.01 e in the median, and by about 0.3 e at most, in perchlorates, where our DFT code's match a calculation with all the electrons."}, "notes": ["A Bader charge is not an oxidation state: in a salt it's usually smaller, and in an alloy it also counts how the atoms share the space.", "Our own script averages the atoms' charges, and gives any maximum of the density on a bond between two like atoms of a non-metal or metalloid to those atoms.", "The values leave out spin–orbit coupling.", "The remaining notes are on the crystal's structure and ground state.", "The gap in r²SCAN+rVV10 is typically 20 to 30% too narrow, by our tests.", "With spin–orbit coupling a gap in r²SCAN+rVV10 is usually too narrow, so it needn't be nearer the real one than the gap without."], "structure": {"cell": {"a": 4.606, "b": 19.651, "c": 9.191}, "sites": [["Cs", "4c", 0, 0.291, 0.25], ["La", "4a", 0, 0, 0], ["Te", "4c", 0, 0.4939, 0.25], ["Br", "8f", 0, 0.1477, 0.014]], "relaxed_in": "r²SCAN+rVV10", "starting_structure": "a calculated one from the Alexandria database"}, "values": {"mean_charges_e": {"Cs": 0.83, "La": 1.86, "Te": -1.2, "Br": -0.75}, "mean_basin_volumes_Å3": {"Cs": 38.1, "La": 23.2, "Te": 51.1, "Br": 43.9}}, "ground_state": {"method": "r²SCAN+rVV10", "program": "our DFT code", "energy_above_hull_meV_per_atom": 87, "magnetic_order": "none"}, "notes_on_the_results": {"notes": ["The basins leave out 4% of the cell, where the density is under 0.001 electrons per bohr³."]}, "run_times": {"this_property": ["Our DFT code, r²SCAN+rVV10 single point with Bader charges (10 atoms, 108 k-points): 21 s on 4 vCPUs (AMD EPYC)."]}}